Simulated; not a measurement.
{"series": "On fluorides and fluorinated surfaces, a metal atom takes as many CH₃COO as its valence", "what_changes": "the surface", "about": "These values are gathered from the members' own records, and the series may have further members that aren't given here. A pair of members is compared in the methods that have both. The methods disagree on it if two put it in opposite orders, each by more than any stated margin, and it's otherwise too close to tell if one is within that margin. Signs are counted likewise. A percentage is null where the mean size is within the margin. Agreement between methods doesn't show that they're right.", "quantities": [{"quantity": "the energy to take up the last ligand from its acid, in eV", "methods_and_checks": ["A model of a step in thermal atomic layer etching. Materials and reagents are varied systematically, so this pair needn't be a known or workable etch. Each value is the energy of its equation's right side less the left, so a large positive one is a very unfavourable step. What isn't in square brackets is a gas. Each gas is the one written molecule, though some would condense or form dimers, as those of Al and Ga do strongly. Plane-wave PAW DFT, with no zero-point terms. Learned potentials proposed the structures, r²SCAN+rVV10 converged them, and any other method is a single point on those. RPBE has no dispersion term, so can put a state that dispersion binds, as it does a large adsorbed molecule, far too high. This sort missed our check against the temperatures at which chlorosilanes and TiCl₄ begin to etch fluoride powders, which tests only an order. Over 17 cases, the energy of an atom's whole removal from one flat face in r²SCAN+rVV10 put 28 of 38 like pairs (74%) in the measured order, where the mark was 75% and chance gives 50%. Those cases rest on seven slabs, and no other ligand or sort of surface was tested. With two or more ligands on the atom, one search alone can miss a far lower form. "], "members": [{"member": "HfF₄(100)", "note": "[Hf with 3 CH₃COO] + CH₃COOH → [Hf with 4 CH₃COO] + HF. By a learned potential, the surface with 4 CH₃COO on its Hf atom and 4 F fewer is metastable by about 0.9 eV.", "r²SCAN+rVV10": 0.85, "HSE06-D3(BJ)": 0.97, "rev-vdW-DF2": 0.9, "RPBE": 1.59, "ωB97M-V": 0.74}, {"member": "LaF₃(0001)", "note": "[La with 2 CH₃COO] + CH₃COOH → [La with 3 CH₃COO] + HF.", "r²SCAN+rVV10": -0.08, "HSE06-D3(BJ)": -0.25, "rev-vdW-DF2": -0.11, "RPBE": 0.21, "ωB97M-V": -0.19}, {"member": "LiF(100)", "note": "[surface] + CH₃COOH → [Li with 1 CH₃COO] + HF.", "r²SCAN+rVV10": 0.58, "HSE06-D3(BJ)": 0.44, "rev-vdW-DF2": 0.62, "RPBE": 0.95, "ωB97M-V": 0.55}, {"member": "MgF₂(110)", "note": "[Mg with 1 CH₃COO] + CH₃COOH → [Mg with 2 CH₃COO] + HF. By a learned potential, the surface with 2 CH₃COO on its Mg atom and 2 F fewer is metastable by about 0.5 eV.", "r²SCAN+rVV10": 0.1, "HSE06-D3(BJ)": 0.12, "rev-vdW-DF2": 0.23, "RPBE": 0.94, "ωB97M-V": 0.04}, {"member": "ScF₃(100) at its fivefold site", "note": "[Sc with 2 CH₃COO] + CH₃COOH → [Sc with 3 CH₃COO] + HF. By a learned potential, the surface with 3 CH₃COO on its Sc atom and 3 F fewer is metastable by about 0.8 eV. Its own record lists a doubt.", "r²SCAN+rVV10": 0.17, "HSE06-D3(BJ)": 0.33, "rev-vdW-DF2": 0.37, "RPBE": 1.17, "ωB97M-V": 0.16}, {"member": "SnF₄(001)", "note": "[Sn with 3 CH₃COO] + CH₃COOH → [Sn with 4 CH₃COO] + HF. With 3 CH₃COO, the Sn atom has moved 2.3 Å from its site, and is already partly removed. With 4 CH₃COO, the Sn atom has moved 3.0 Å from its site, and is already partly removed.", "r²SCAN+rVV10": -0.1, "HSE06-D3(BJ)": -0.2, "rev-vdW-DF2": -0.12, "RPBE": 0.21, "ωB97M-V": -0.18}, {"member": "SrF₂(111)", "note": "[Sr with 1 CH₃COO] + CH₃COOH → [Sr with 2 CH₃COO] + HF.", "r²SCAN+rVV10": 0.08, "HSE06-D3(BJ)": 0.02, "rev-vdW-DF2": 0.14, "RPBE": 0.61, "ωB97M-V": 0.04}, {"member": "ZnF₂(110)", "note": "[Zn with 1 CH₃COO] + CH₃COOH → [Zn with 2 CH₃COO] + HF.", "r²SCAN+rVV10": -0.32, "HSE06-D3(BJ)": -0.2, "rev-vdW-DF2": -0.18, "RPBE": 0.62, "ωB97M-V": -0.32}, {"member": "fluorinated bixbyite In₂O₃(111), with 3.4 F per nm²", "note": "[In with 2 CH₃COO] + CH₃COOH → [In with 3 CH₃COO] + HF. By a learned potential, the surface with 3 CH₃COO on its In atom and 3 F fewer is metastable by about 1.2 eV.", "r²SCAN+rVV10": -0.14, "HSE06-D3(BJ)": -0.19, "rev-vdW-DF2": -0.02, "RPBE": 0.64, "ωB97M-V": -0.21}, {"member": "fluorinated monoclinic HfO₂(-111), with 18.3 F per nm²", "note": "[Hf with 3 CH₃COO] + CH₃COOH → [Hf with 4 CH₃COO] + HF. It starts from a rebuilt surface, 1.19 eV below the prepared one in r²SCAN+rVV10, in which the Hf atom has already come out onto the surface, 6.3 Å from its site, and has 6 F as neighbours. An O and an F have also traded sites 8 Å from that atom, which gives 0.2 eV of that gain. With 3 CH₃COO, 1 of the surface's own O has changed site. That state's energy includes this, on which the methods can differ much. With 3 CH₃COO, the Hf atom has moved 5.7 Å from its place in the rebuilt surface. With 4 CH₃COO, 1 of the surface's own O has changed site. That state's energy includes this, on which the methods can differ much. With 4 CH₃COO, the Hf atom has moved 5.6 Å from its place in the rebuilt surface. The whole face can rebuild to a lower form. Its own record lists a doubt.", "r²SCAN+rVV10": -0.37, "HSE06-D3(BJ)": -0.4, "rev-vdW-DF2": -0.25, "RPBE": 0.51, "ωB97M-V": -0.47}, {"member": "fluorinated monoclinic ZrO₂(-111), with 18.0 F per nm²", "note": "[Zr with 3 CH₃COO] + CH₃COOH → [Zr with 4 CH₃COO] + HF. It starts from a rebuilt surface, 0.85 eV below the prepared one in r²SCAN+rVV10, in which the Zr atom has already come out onto the surface, 6.4 Å from its site, and has 6 F as neighbours. An O and an F have also traded sites 8 Å from that atom, which gives 0.2 eV of that gain. With 3 CH₃COO, 1 of the surface's own O has changed site. That state's energy includes this, on which the methods can differ much. With 3 CH₃COO, the Zr atom has moved 5.7 Å from its place in the rebuilt surface. With 4 CH₃COO, 1 of the surface's own O has changed site. That state's energy includes this, on which the methods can differ much. With 4 CH₃COO, the Zr atom has moved 5.7 Å from its place in the rebuilt surface. The whole face can rebuild to a lower form. Its own record lists a doubt.", "r²SCAN+rVV10": -0.34, "HSE06-D3(BJ)": -0.36, "rev-vdW-DF2": -0.22, "RPBE": 0.54, "ωB97M-V": -0.42}, {"member": "fluorinated wurtzite ZnO(10-10), with 11.9 F per nm²", "note": "[Zn with 1 CH₃COO] + CH₃COOH → [Zn with 2 CH₃COO] + HF. With 1 CH₃COO, 1 of the surface's own O has changed site. That state's energy includes this, on which the methods can differ much. With 1 CH₃COO, the Zn atom has moved 4.7 Å from its site, and is already partly removed. With 2 CH₃COO, 1 of the surface's own O has changed site. That state's energy includes this, on which the methods can differ much. With 2 CH₃COO, the Zn atom has moved 4.7 Å from its site, and is already partly removed. The whole face can rebuild to a lower form.", "r²SCAN+rVV10": -0.57, "HSE06-D3(BJ)": -0.56, "rev-vdW-DF2": -0.46, "RPBE": 0.16, "ωB97M-V": -0.58}, {"member": "fluorinated α-Al₂O₃(0001), with 10.2 F per nm²", "note": "[Al with 2 CH₃COO] + CH₃COOH → [Al with 3 CH₃COO] + HF. It starts from a rebuilt surface, 0.97 eV below the prepared one in r²SCAN+rVV10, in which the Al atom has moved 5.5 Å and has 3 F and 3 O as neighbours. With 3 CH₃COO, 1 of the surface's own F has gone to a new site, and that state's energy includes this, on which the methods can differ much. Its own record lists a doubt.", "r²SCAN+rVV10": 0.13, "HSE06-D3(BJ)": 0.13, "rev-vdW-DF2": 0.2, "RPBE": 0.78, "ωB97M-V": 0.07}, {"member": "fluorinated α-Al₂O₃(0001), with 15.3 F per nm²", "note": "[Al with 2 CH₃COO] + CH₃COOH → [Al with 3 CH₃COO] + HF. With 2 CH₃COO, the Al atom has moved 1.6 Å from its site, and is already partly removed. With 3 CH₃COO, the Al atom has moved 1.7 Å from its site, and is already partly removed. Its own record lists a doubt.", "r²SCAN+rVV10": -0.68, "HSE06-D3(BJ)": -0.67, "rev-vdW-DF2": -0.61, "RPBE": 0.09, "ωB97M-V": -0.75}, {"member": "fluorinated β-Ga₂O₃(010), with 11.6 F per nm²", "note": "[Ga with 2 CH₃COO] + CH₃COOH → [Ga with 3 CH₃COO] + HF. By a learned potential, the surface with 3 CH₃COO on its Ga atom and 3 F fewer is metastable by about 1.2 eV. The whole face can rebuild to a lower form.", "r²SCAN+rVV10": 0.26, "HSE06-D3(BJ)": 0.27, "rev-vdW-DF2": 0.35, "RPBE": 0.94, "ωB97M-V": 0.23}, {"member": "α-AlF₃(01-12) at its fivefold site", "note": "[Al with 2 CH₃COO] + CH₃COOH → [Al with 3 CH₃COO] + HF. With 3 CH₃COO, 1 of the surface's own F has gone to a new site, and that state's energy includes this, on which the methods can differ much. By a learned potential, the surface with 3 CH₃COO on its Al atom and 3 F fewer is metastable by about 1.9 eV.", "r²SCAN+rVV10": 0.78, "HSE06-D3(BJ)": 0.86, "rev-vdW-DF2": 0.91, "RPBE": 1.75, "ωB97M-V": 0.72}, {"member": "α-AlF₃(01-12) at its sixfold site", "note": "[Al with 2 CH₃COO] + CH₃COOH → [Al with 3 CH₃COO] + HF. By a learned potential, the surface with 3 CH₃COO on its Al atom and 3 F fewer is metastable by about 1.3 eV.", "r²SCAN+rVV10": 0.15, "HSE06-D3(BJ)": 0.21, "rev-vdW-DF2": 0.25, "RPBE": 1.07, "ωB97M-V": 0.1}, {"member": "α-AlF₃(01-12) with one added AlF₃ unit", "note": "No reliable value was found."}, {"member": "β-ZrF₄(100)", "note": "[Zr with 3 CH₃COO] + CH₃COOH → [Zr with 4 CH₃COO] + HF. By a learned potential, the surface with 4 CH₃COO on its Zr atom and 4 F fewer is metastable by about 0.7 eV.", "r²SCAN+rVV10": 0.81, "HSE06-D3(BJ)": 0.99, "rev-vdW-DF2": 0.87, "RPBE": 1.77, "ωB97M-V": 0.77}, {"member": "β-ZrF₄(100) with one added ZrF₄ unit", "note": "[Zr with 3 CH₃COO] + CH₃COOH → [Zr with 4 CH₃COO] + HF. It starts from a rebuilt surface, 0.06 eV below the prepared one in r²SCAN+rVV10, in which the Zr atom has 6 F as neighbours. HSE06-D3(BJ), rev-vdW-DF2 and above all RPBE put the prepared surface below the rebuilt one, which shifts their values wherever only one side is rebuilt. Its own record lists a doubt.", "r²SCAN+rVV10": 0.04, "HSE06-D3(BJ)": 0.19, "rev-vdW-DF2": 0.18, "RPBE": 0.8, "ωB97M-V": 0.05}], "agreement": {"margin": 0.03, "all methods but RPBE": {"on_each_member's_sign": {"agree": 17, "disagree": 0, "too_close_to_tell": 2}, "on_each_pair's_order": {"agree": 149, "disagree": 8, "too_close_to_tell": 14}}, "all methods": {"on_each_member's_sign": {"agree": 10, "disagree": 8, "too_close_to_tell": 1}, "on_each_pair's_order": {"agree": 137, "disagree": 18, "too_close_to_tell": 16}}, "HSE06-D3(BJ) against r²SCAN+rVV10": {"on_each_member's_sign": {"agree": 18, "disagree": 0, "too_close_to_tell": 1}, "on_each_pair's_order": {"agree": 152, "disagree": 6, "too_close_to_tell": 13}, "mean_difference": 0.0184, "mean_absolute_difference_as_percent_of_the_mean_size": 22.7, "mean_absolute_difference_in_changes_between_members_as_percent_of_their_mean_size": 22.7}, "rev-vdW-DF2 against r²SCAN+rVV10": {"on_each_member's_sign": {"agree": 18, "disagree": 0, "too_close_to_tell": 1}, "on_each_pair's_order": {"agree": 155, "disagree": 3, "too_close_to_tell": 13}, "mean_difference": 0.0895, "mean_absolute_difference_as_percent_of_the_mean_size": 27.5, "mean_absolute_difference_in_changes_between_members_as_percent_of_their_mean_size": 12.3}, "ωB97M-V against r²SCAN+rVV10": {"on_each_member's_sign": {"agree": 19, "disagree": 0}, "on_each_pair's_order": {"agree": 155, "disagree": 0, "too_close_to_tell": 16}, "mean_difference": -0.0526, "mean_absolute_difference_as_percent_of_the_mean_size": 15.6, "mean_absolute_difference_in_changes_between_members_as_percent_of_their_mean_size": 8.1}, "RPBE against r²SCAN+rVV10": {"on_each_member's_sign": {"agree": 11, "disagree": 8}, "on_each_pair's_order": {"agree": 141, "disagree": 15, "too_close_to_tell": 15}, "mean_difference": 0.737, "mean_absolute_difference_as_percent_of_the_mean_size": 213.7, "mean_absolute_difference_in_changes_between_members_as_percent_of_their_mean_size": 48.2}}}, {"quantity": "the energy for the atom to leave with its ligands, in eV", "methods_and_checks": ["A model of a step in thermal atomic layer etching. Materials and reagents are varied systematically, so this pair needn't be a known or workable etch. Each value is the energy of its equation's right side less the left, so a large positive one is a very unfavourable step. What isn't in square brackets is a gas. Each gas is the one written molecule, though some would condense or form dimers, as those of Al and Ga do strongly. Plane-wave PAW DFT, with no zero-point terms. Learned potentials proposed the structures, r²SCAN+rVV10 converged them, and any other method is a single point on those. RPBE has no dispersion term, so can put a state that dispersion binds, as it does a large adsorbed molecule, far too high. This sort missed our check against the temperatures at which chlorosilanes and TiCl₄ begin to etch fluoride powders, which tests only an order. Over 17 cases, the energy of an atom's whole removal from one flat face in r²SCAN+rVV10 put 28 of 38 like pairs (74%) in the measured order, where the mark was 75% and chance gives 50%. Those cases rest on seven slabs, and no other ligand or sort of surface was tested. With two or more ligands on the atom, one search alone can miss a far lower form. "], "members": [{"member": "HfF₄(100)", "note": "[Hf with 4 CH₃COO] → [vacancy] + Hf(CH₃COO)₄. By a learned potential, the surface with 4 CH₃COO on its Hf atom and 4 F fewer is metastable by about 0.9 eV.", "r²SCAN+rVV10": 4.78, "HSE06-D3(BJ)": 4.25, "rev-vdW-DF2": 3.55, "RPBE": -0.3, "ωB97M-V": 5.03}, {"member": "LaF₃(0001)", "note": "[La with 3 CH₃COO] → [vacancy] + La(CH₃COO)₃.", "r²SCAN+rVV10": 6.36, "HSE06-D3(BJ)": 6.13, "rev-vdW-DF2": 5.43, "RPBE": 2.13, "ωB97M-V": 6.7}, {"member": "LiF(100)", "note": "[Li with 1 CH₃COO] → [vacancy] + Li(CH₃COO).", "r²SCAN+rVV10": 3.21, "HSE06-D3(BJ)": 3.37, "rev-vdW-DF2": 2.85, "RPBE": 1.99, "ωB97M-V": 3.14}, {"member": "MgF₂(110)", "note": "[Mg with 2 CH₃COO] → [vacancy] + Mg(CH₃COO)₂. By a learned potential, the surface with 2 CH₃COO on its Mg atom and 2 F fewer is metastable by about 0.5 eV. In r²SCAN+rVV10 the vacancy can heal by 1.0 eV.", "r²SCAN+rVV10": 5.64, "HSE06-D3(BJ)": 5.36, "rev-vdW-DF2": 4.8, "RPBE": 2.72, "ωB97M-V": 5.53}, {"member": "ScF₃(100) at its fivefold site", "note": "[Sc with 3 CH₃COO] → [vacancy] + Sc(CH₃COO)₃. By a learned potential, the surface with 3 CH₃COO on its Sc atom and 3 F fewer is metastable by about 0.8 eV. In r²SCAN+rVV10 the vacancy can heal by 0.5 eV. Its own record lists a doubt.", "r²SCAN+rVV10": 5.44, "HSE06-D3(BJ)": 5.68, "rev-vdW-DF2": 4.89, "RPBE": 3.12, "ωB97M-V": 5.58}, {"member": "SnF₄(001)", "note": "[Sn with 4 CH₃COO] → [vacancy] + Sn(CH₃COO)₄. With 4 CH₃COO, the Sn atom has moved 3.0 Å from its site, and is already partly removed.", "r²SCAN+rVV10": 4.16, "HSE06-D3(BJ)": 3.89, "rev-vdW-DF2": 3.18, "RPBE": 0.78, "ωB97M-V": 4.18}, {"member": "SrF₂(111)", "note": "[Sr with 2 CH₃COO] → [vacancy] + Sr(CH₃COO)₂.", "r²SCAN+rVV10": 5.76, "HSE06-D3(BJ)": 5.76, "rev-vdW-DF2": 5.24, "RPBE": 3.5, "ωB97M-V": 5.85}, {"member": "ZnF₂(110)", "note": "[Zn with 2 CH₃COO] → [vacancy] + Zn(CH₃COO)₂. In r²SCAN+rVV10 the vacancy can heal by 0.7 eV.", "r²SCAN+rVV10": 4.5, "HSE06-D3(BJ)": 3.88, "rev-vdW-DF2": 3.49, "RPBE": 1.07, "ωB97M-V": 4.36}, {"member": "fluorinated bixbyite In₂O₃(111), with 3.4 F per nm²", "note": "[In with 3 CH₃COO] → [vacancy] + In(CH₃COO)₃. By a learned potential, the surface with 3 CH₃COO on its In atom and 3 F fewer is metastable by about 1.2 eV.", "r²SCAN+rVV10": 5.5, "HSE06-D3(BJ)": 5.33, "rev-vdW-DF2": 4.29, "RPBE": 1.33, "ωB97M-V": 5.82}, {"member": "fluorinated monoclinic HfO₂(-111), with 18.3 F per nm²", "note": "[Hf with 4 CH₃COO] → [vacancy] + Hf(CH₃COO)₄. It starts from a rebuilt surface, 1.19 eV below the prepared one in r²SCAN+rVV10, in which the Hf atom has already come out onto the surface, 6.3 Å from its site, and has 6 F as neighbours. An O and an F have also traded sites 8 Å from that atom, which gives 0.2 eV of that gain. With 4 CH₃COO, 1 of the surface's own O has changed site. That state's energy includes this, on which the methods can differ much. With 4 CH₃COO, the Hf atom has moved 5.6 Å from its place in the rebuilt surface. The whole face can rebuild to a lower form. Its own record lists a doubt.", "r²SCAN+rVV10": 4.95, "HSE06-D3(BJ)": 4.86, "rev-vdW-DF2": 3.95, "RPBE": 0.23, "ωB97M-V": 5.28}, {"member": "fluorinated monoclinic ZrO₂(-111), with 18.0 F per nm²", "note": "[Zr with 4 CH₃COO] → [vacancy] + Zr(CH₃COO)₄. It starts from a rebuilt surface, 0.85 eV below the prepared one in r²SCAN+rVV10, in which the Zr atom has already come out onto the surface, 6.4 Å from its site, and has 6 F as neighbours. An O and an F have also traded sites 8 Å from that atom, which gives 0.2 eV of that gain. With 4 CH₃COO, 1 of the surface's own O has changed site. That state's energy includes this, on which the methods can differ much. With 4 CH₃COO, the Zr atom has moved 5.7 Å from its place in the rebuilt surface. The whole face can rebuild to a lower form. Its own record lists a doubt.", "r²SCAN+rVV10": 4.76, "HSE06-D3(BJ)": 4.77, "rev-vdW-DF2": 3.88, "RPBE": 0.17, "ωB97M-V": 5.11}, {"member": "fluorinated wurtzite ZnO(10-10), with 11.9 F per nm²", "note": "[Zn with 2 CH₃COO] → [vacancy] + Zn(CH₃COO)₂. With 2 CH₃COO, 1 of the surface's own O has changed site. That state's energy includes this, on which the methods can differ much. With 2 CH₃COO, the Zn atom has moved 4.7 Å from its site, and is already partly removed. Around the vacancy, 1 of the surface's own O has changed site. That state's energy includes this, on which the methods can differ much. The whole face can rebuild to a lower form.", "r²SCAN+rVV10": 3.58, "HSE06-D3(BJ)": 3.33, "rev-vdW-DF2": 2.9, "RPBE": 1.09, "ωB97M-V": 3.54}, {"member": "fluorinated α-Al₂O₃(0001), with 10.2 F per nm²", "note": "[Al with 3 CH₃COO] → [vacancy] + Al(CH₃COO)₃. It starts from a rebuilt surface, 0.97 eV below the prepared one in r²SCAN+rVV10, in which the Al atom has moved 5.5 Å and has 3 F and 3 O as neighbours. With 3 CH₃COO, 1 of the surface's own F has gone to a new site, and that state's energy includes this, on which the methods can differ much. Its own record lists a doubt.", "r²SCAN+rVV10": 5.58, "HSE06-D3(BJ)": 5.6, "rev-vdW-DF2": 5.0, "RPBE": 2.95, "ωB97M-V": 5.59}, {"member": "fluorinated α-Al₂O₃(0001), with 15.3 F per nm²", "note": "[Al with 3 CH₃COO] → [vacancy] + Al(CH₃COO)₃. With 3 CH₃COO, the Al atom has moved 1.7 Å from its site, and is already partly removed. Its own record lists a doubt.", "r²SCAN+rVV10": 3.79, "HSE06-D3(BJ)": 3.56, "rev-vdW-DF2": 3.17, "RPBE": 0.29, "ωB97M-V": 3.91}, {"member": "fluorinated β-Ga₂O₃(010), with 11.6 F per nm²", "note": "[Ga with 3 CH₃COO] → [vacancy] + Ga(CH₃COO)₃. By a learned potential, the surface with 3 CH₃COO on its Ga atom and 3 F fewer is metastable by about 1.2 eV. In r²SCAN+rVV10 the vacancy can heal by 1.2 eV. The whole face can rebuild to a lower form.", "r²SCAN+rVV10": 5.69, "HSE06-D3(BJ)": 5.16, "rev-vdW-DF2": 4.52, "RPBE": 1.55, "ωB97M-V": 5.74}, {"member": "α-AlF₃(01-12) at its fivefold site", "note": "[Al with 3 CH₃COO] → [vacancy] + Al(CH₃COO)₃. With 3 CH₃COO, 1 of the surface's own F has gone to a new site, and that state's energy includes this, on which the methods can differ much. By a learned potential, the surface with 3 CH₃COO on its Al atom and 3 F fewer is metastable by about 1.9 eV. In r²SCAN+rVV10 the vacancy can heal by 0.7 eV.", "r²SCAN+rVV10": 5.8, "HSE06-D3(BJ)": 5.06, "rev-vdW-DF2": 4.7, "RPBE": 1.32, "ωB97M-V": 5.73}, {"member": "α-AlF₃(01-12) at its sixfold site", "note": "[Al with 3 CH₃COO] → [vacancy] + Al(CH₃COO)₃. By a learned potential, the surface with 3 CH₃COO on its Al atom and 3 F fewer is metastable by about 1.3 eV. In r²SCAN+rVV10 the vacancy can heal by 0.8 eV.", "r²SCAN+rVV10": 6.86, "HSE06-D3(BJ)": 6.23, "rev-vdW-DF2": 5.75, "RPBE": 2.54, "ωB97M-V": 6.74}, {"member": "α-AlF₃(01-12) with one added AlF₃ unit", "note": "No reliable value was found."}, {"member": "β-ZrF₄(100)", "note": "[Zr with 4 CH₃COO] → [vacancy] + Zr(CH₃COO)₄. By a learned potential, the surface with 4 CH₃COO on its Zr atom and 4 F fewer is metastable by about 0.7 eV.", "r²SCAN+rVV10": 4.45, "HSE06-D3(BJ)": 3.98, "rev-vdW-DF2": 3.3, "RPBE": -0.76, "ωB97M-V": 4.62}, {"member": "β-ZrF₄(100) with one added ZrF₄ unit", "note": "[Zr with 4 CH₃COO] → [vacancy] + Zr(CH₃COO)₄. It starts from a rebuilt surface, 0.06 eV below the prepared one in r²SCAN+rVV10, in which the Zr atom has 6 F as neighbours. HSE06-D3(BJ), rev-vdW-DF2 and above all RPBE put the prepared surface below the rebuilt one, which shifts their values wherever only one side is rebuilt. Its own record lists a doubt.", "r²SCAN+rVV10": 3.8, "HSE06-D3(BJ)": 3.36, "rev-vdW-DF2": 2.93, "RPBE": -0.18, "ωB97M-V": 3.93}], "agreement": {"margin": 0.03, "all methods but RPBE": {"on_each_member's_sign": {"agree": 19, "disagree": 0}, "on_each_pair's_order": {"agree": 146, "disagree": 18, "too_close_to_tell": 7}}, "all methods": {"on_each_member's_sign": {"agree": 16, "disagree": 3}, "on_each_pair's_order": {"agree": 108, "disagree": 57, "too_close_to_tell": 6}}, "HSE06-D3(BJ) against r²SCAN+rVV10": {"on_each_member's_sign": {"agree": 19, "disagree": 0}, "on_each_pair's_order": {"agree": 149, "disagree": 16, "too_close_to_tell": 6}, "mean_difference": -0.266, "mean_absolute_difference_as_percent_of_the_mean_size": 6.2, "mean_absolute_difference_in_changes_between_members_as_percent_of_their_mean_size": 28.3}, "rev-vdW-DF2 against r²SCAN+rVV10": {"on_each_member's_sign": {"agree": 19, "disagree": 0}, "on_each_pair's_order": {"agree": 157, "disagree": 10, "too_close_to_tell": 4}, "mean_difference": -0.884, "mean_absolute_difference_as_percent_of_the_mean_size": 17.7, "mean_absolute_difference_in_changes_between_members_as_percent_of_their_mean_size": 26.5}, "ωB97M-V against r²SCAN+rVV10": {"on_each_member's_sign": {"agree": 19, "disagree": 0}, "on_each_pair's_order": {"agree": 158, "disagree": 8, "too_close_to_tell": 5}, "mean_difference": 0.0932, "mean_absolute_difference_as_percent_of_the_mean_size": 3.0, "mean_absolute_difference_in_changes_between_members_as_percent_of_their_mean_size": 16.8}, "RPBE against r²SCAN+rVV10": {"on_each_member's_sign": {"agree": 16, "disagree": 3}, "on_each_pair's_order": {"agree": 115, "disagree": 52, "too_close_to_tell": 4}, "mean_difference": -3.64, "mean_absolute_difference_as_percent_of_the_mean_size": 73.0, "mean_absolute_difference_in_changes_between_members_as_percent_of_their_mean_size": 108.8}}}, {"quantity": "the energy of the whole removal from this site, in eV", "methods_and_checks": ["A model of a step in thermal atomic layer etching. Materials and reagents are varied systematically, so this pair needn't be a known or workable etch. Each value is the energy of its equation's right side less the left, so a large positive one is a very unfavourable step. What isn't in square brackets is a gas. Each gas is the one written molecule, though some would condense or form dimers, as those of Al and Ga do strongly. Plane-wave PAW DFT, with no zero-point terms. Learned potentials proposed the structures, r²SCAN+rVV10 converged them, and any other method is a single point on those. RPBE has no dispersion term, so can put a state that dispersion binds, as it does a large adsorbed molecule, far too high. This sort missed our check against the temperatures at which chlorosilanes and TiCl₄ begin to etch fluoride powders, which tests only an order. Over 17 cases, the energy of an atom's whole removal from one flat face in r²SCAN+rVV10 put 28 of 38 like pairs (74%) in the measured order, where the mark was 75% and chance gives 50%. Those cases rest on seven slabs, and no other ligand or sort of surface was tested. With two or more ligands on the atom, one search alone can miss a far lower form. "], "members": [{"member": "HfF₄(100)", "note": "[surface] + 4 CH₃COOH → [vacancy] + Hf(CH₃COO)₄ + 4 HF.", "r²SCAN+rVV10": 3.88, "HSE06-D3(BJ)": 3.58, "rev-vdW-DF2": 3.24, "RPBE": 2.21, "ωB97M-V": 3.82}, {"member": "LaF₃(0001)", "note": "[surface] + 3 CH₃COOH → [vacancy] + La(CH₃COO)₃ + 3 HF.", "r²SCAN+rVV10": 6.02, "HSE06-D3(BJ)": 5.51, "rev-vdW-DF2": 5.19, "RPBE": 3.28, "ωB97M-V": 6.11}, {"member": "LiF(100)", "note": "[surface] + CH₃COOH → [vacancy] + Li(CH₃COO) + HF.", "r²SCAN+rVV10": 3.79, "HSE06-D3(BJ)": 3.81, "rev-vdW-DF2": 3.47, "RPBE": 2.94, "ωB97M-V": 3.69}, {"member": "MgF₂(110)", "note": "[surface] + 2 CH₃COOH → [vacancy] + Mg(CH₃COO)₂ + 2 HF. In r²SCAN+rVV10 the vacancy can heal by 1.0 eV.", "r²SCAN+rVV10": 5.27, "HSE06-D3(BJ)": 5.0, "rev-vdW-DF2": 4.66, "RPBE": 3.73, "ωB97M-V": 5.06}, {"member": "ScF₃(100) at its fivefold site", "note": "[surface] + 3 CH₃COOH → [vacancy] + Sc(CH₃COO)₃ + 3 HF. In r²SCAN+rVV10 the vacancy can heal by 0.5 eV. Its own record lists a doubt.", "r²SCAN+rVV10": 4.45, "HSE06-D3(BJ)": 4.95, "rev-vdW-DF2": 4.42, "RPBE": 4.64, "ωB97M-V": 4.47}, {"member": "SnF₄(001)", "note": "[surface] + 4 CH₃COOH → [vacancy] + Sn(CH₃COO)₄ + 4 HF.", "r²SCAN+rVV10": 3.85, "HSE06-D3(BJ)": 3.56, "rev-vdW-DF2": 2.75, "RPBE": 1.76, "ωB97M-V": 3.7}, {"member": "SrF₂(111)", "note": "[surface] + 2 CH₃COOH → [vacancy] + Sr(CH₃COO)₂ + 2 HF.", "r²SCAN+rVV10": 6.05, "HSE06-D3(BJ)": 5.87, "rev-vdW-DF2": 5.61, "RPBE": 4.6, "ωB97M-V": 6.06}, {"member": "ZnF₂(110)", "note": "[surface] + 2 CH₃COOH → [vacancy] + Zn(CH₃COO)₂ + 2 HF. In r²SCAN+rVV10 the vacancy can heal by 0.7 eV.", "r²SCAN+rVV10": 3.47, "HSE06-D3(BJ)": 3.03, "rev-vdW-DF2": 2.71, "RPBE": 1.63, "ωB97M-V": 3.3}, {"member": "fluorinated bixbyite In₂O₃(111), with 3.4 F per nm²", "note": "[surface] + 3 CH₃COOH → [vacancy] + In(CH₃COO)₃ + 3 HF.", "r²SCAN+rVV10": 5.06, "HSE06-D3(BJ)": 4.7, "rev-vdW-DF2": 4.19, "RPBE": 2.99, "ωB97M-V": 5.16}, {"member": "fluorinated monoclinic HfO₂(-111), with 18.3 F per nm²", "note": "[surface] + 4 CH₃COOH → [vacancy] + Hf(CH₃COO)₄ + 4 HF. It starts from a rebuilt surface, 1.19 eV below the prepared one in r²SCAN+rVV10, in which the Hf atom has already come out onto the surface, 6.3 Å from its site, and has 6 F as neighbours. An O and an F have also traded sites 8 Å from that atom, which gives 0.2 eV of that gain. The whole face can rebuild to a lower form. Its own record lists a doubt.", "r²SCAN+rVV10": 3.01, "HSE06-D3(BJ)": 2.94, "rev-vdW-DF2": 2.73, "RPBE": 2.43, "ωB97M-V": 3.0}, {"member": "fluorinated monoclinic ZrO₂(-111), with 18.0 F per nm²", "note": "[surface] + 4 CH₃COOH → [vacancy] + Zr(CH₃COO)₄ + 4 HF. It starts from a rebuilt surface, 0.85 eV below the prepared one in r²SCAN+rVV10, in which the Zr atom has already come out onto the surface, 6.4 Å from its site, and has 6 F as neighbours. An O and an F have also traded sites 8 Å from that atom, which gives 0.2 eV of that gain. The whole face can rebuild to a lower form. Its own record lists a doubt.", "r²SCAN+rVV10": 3.03, "HSE06-D3(BJ)": 2.97, "rev-vdW-DF2": 2.75, "RPBE": 2.43, "ωB97M-V": 3.04}, {"member": "fluorinated wurtzite ZnO(10-10), with 11.9 F per nm²", "note": "[surface] + 2 CH₃COOH → [vacancy] + Zn(CH₃COO)₂ + 2 HF. Around the vacancy, 1 of the surface's own O has changed site. That state's energy includes this, on which the methods can differ much. The whole face can rebuild to a lower form.", "r²SCAN+rVV10": 2.2, "HSE06-D3(BJ)": 2.04, "rev-vdW-DF2": 1.83, "RPBE": 1.22, "ωB97M-V": 2.12}, {"member": "fluorinated α-Al₂O₃(0001), with 10.2 F per nm²", "note": "[surface] + 3 CH₃COOH → [vacancy] + Al(CH₃COO)₃ + 3 HF. It starts from a rebuilt surface, 0.97 eV below the prepared one in r²SCAN+rVV10, in which the Al atom has moved 5.5 Å and has 3 F and 3 O as neighbours. Its own record lists a doubt.", "r²SCAN+rVV10": 4.01, "HSE06-D3(BJ)": 3.88, "rev-vdW-DF2": 3.66, "RPBE": 3.03, "ωB97M-V": 3.88}, {"member": "fluorinated α-Al₂O₃(0001), with 15.3 F per nm²", "note": "[surface] + 3 CH₃COOH → [vacancy] + Al(CH₃COO)₃ + 3 HF. Its own record lists a doubt.", "r²SCAN+rVV10": 4.42, "HSE06-D3(BJ)": 4.19, "rev-vdW-DF2": 3.78, "RPBE": 2.62, "ωB97M-V": 4.24}, {"member": "fluorinated β-Ga₂O₃(010), with 11.6 F per nm²", "note": "[surface] + 3 CH₃COOH → [vacancy] + Ga(CH₃COO)₃ + 3 HF. In r²SCAN+rVV10 the vacancy can heal by 1.2 eV. The whole face can rebuild to a lower form.", "r²SCAN+rVV10": 4.09, "HSE06-D3(BJ)": 3.59, "rev-vdW-DF2": 3.31, "RPBE": 2.0, "ωB97M-V": 4.09}, {"member": "α-AlF₃(01-12) at its fivefold site", "note": "[surface] + 3 CH₃COOH → [vacancy] + Al(CH₃COO)₃ + 3 HF. In r²SCAN+rVV10 the vacancy can heal by 0.7 eV.", "r²SCAN+rVV10": 5.25, "HSE06-D3(BJ)": 4.82, "rev-vdW-DF2": 4.53, "RPBE": 3.41, "ωB97M-V": 5.04}, {"member": "α-AlF₃(01-12) at its sixfold site", "note": "[surface] + 3 CH₃COOH → [vacancy] + Al(CH₃COO)₃ + 3 HF. In r²SCAN+rVV10 the vacancy can heal by 0.8 eV.", "r²SCAN+rVV10": 5.32, "HSE06-D3(BJ)": 4.89, "rev-vdW-DF2": 4.59, "RPBE": 3.49, "ωB97M-V": 5.1}, {"member": "α-AlF₃(01-12) with one added AlF₃ unit", "note": "[surface] + 3 CH₃COOH → [vacancy] + Al(CH₃COO)₃ + 3 HF. Its own record lists a doubt.", "r²SCAN+rVV10": 3.07, "HSE06-D3(BJ)": 2.78, "rev-vdW-DF2": 2.62, "RPBE": 1.99, "ωB97M-V": 2.89}, {"member": "β-ZrF₄(100)", "note": "[surface] + 4 CH₃COOH → [vacancy] + Zr(CH₃COO)₄ + 4 HF.", "r²SCAN+rVV10": 3.82, "HSE06-D3(BJ)": 3.6, "rev-vdW-DF2": 3.22, "RPBE": 2.19, "ωB97M-V": 3.82}, {"member": "β-ZrF₄(100) with one added ZrF₄ unit", "note": "[surface] + 4 CH₃COOH → [vacancy] + Zr(CH₃COO)₄ + 4 HF. It starts from a rebuilt surface, 0.06 eV below the prepared one in r²SCAN+rVV10, in which the Zr atom has 6 F as neighbours. HSE06-D3(BJ), rev-vdW-DF2 and above all RPBE put the prepared surface below the rebuilt one, which shifts their values wherever only one side is rebuilt. Its own record lists a doubt.", "r²SCAN+rVV10": 2.47, "HSE06-D3(BJ)": 2.04, "rev-vdW-DF2": 1.87, "RPBE": 0.67, "ωB97M-V": 2.45}], "agreement": {"margin": 0.03, "all methods but RPBE": {"on_each_member's_sign": {"agree": 20, "disagree": 0}, "on_each_pair's_order": {"agree": 161, "disagree": 16, "too_close_to_tell": 13}}, "all methods": {"on_each_member's_sign": {"agree": 20, "disagree": 0}, "on_each_pair's_order": {"agree": 143, "disagree": 39, "too_close_to_tell": 8}}, "HSE06-D3(BJ) against r²SCAN+rVV10": {"on_each_member's_sign": {"agree": 20, "disagree": 0}, "on_each_pair's_order": {"agree": 168, "disagree": 10, "too_close_to_tell": 12}, "mean_difference": -0.239, "mean_absolute_difference_as_percent_of_the_mean_size": 7.1, "mean_absolute_difference_in_changes_between_members_as_percent_of_their_mean_size": 18.9}, "rev-vdW-DF2 against r²SCAN+rVV10": {"on_each_member's_sign": {"agree": 20, "disagree": 0}, "on_each_pair's_order": {"agree": 170, "disagree": 9, "too_close_to_tell": 11}, "mean_difference": -0.57, "mean_absolute_difference_as_percent_of_the_mean_size": 13.8, "mean_absolute_difference_in_changes_between_members_as_percent_of_their_mean_size": 22.7}, "ωB97M-V against r²SCAN+rVV10": {"on_each_member's_sign": {"agree": 20, "disagree": 0}, "on_each_pair's_order": {"agree": 176, "disagree": 5, "too_close_to_tell": 9}, "mean_difference": -0.0745, "mean_absolute_difference_as_percent_of_the_mean_size": 2.4, "mean_absolute_difference_in_changes_between_members_as_percent_of_their_mean_size": 9.3}, "RPBE against r²SCAN+rVV10": {"on_each_member's_sign": {"agree": 20, "disagree": 0}, "on_each_pair's_order": {"agree": 147, "disagree": 34, "too_close_to_tell": 9}, "mean_difference": -1.46, "mean_absolute_difference_as_percent_of_the_mean_size": 35.9, "mean_absolute_difference_in_changes_between_members_as_percent_of_their_mean_size": 59.2}}}, {"quantity": "the energy of the whole removal from the bulk crystal, in eV", "methods_and_checks": ["A model of a step in thermal atomic layer etching. Materials and reagents are varied systematically, so this pair needn't be a known or workable etch. Each value is the energy of its equation's right side less the left, so a large positive one is a very unfavourable step. What isn't in square brackets is a gas. Each gas is the one written molecule, though some would condense or form dimers, as those of Al and Ga do strongly. Plane-wave PAW DFT, with no zero-point terms. Learned potentials proposed the structures, r²SCAN+rVV10 converged them, and any other method is a single point on those. RPBE has no dispersion term, so can put a state that dispersion binds, as it does a large adsorbed molecule, far too high. This sort missed our check against the temperatures at which chlorosilanes and TiCl₄ begin to etch fluoride powders, which tests only an order. Over 17 cases, the energy of an atom's whole removal from one flat face in r²SCAN+rVV10 put 28 of 38 like pairs (74%) in the measured order, where the mark was 75% and chance gives 50%. Those cases rest on seven slabs, and no other ligand or sort of surface was tested. With two or more ligands on the atom, one search alone can miss a far lower form. "], "members": [{"member": "HfF₄(100)", "note": "[Hf's share of the crystal] + 4 CH₃COOH → Hf(CH₃COO)₄ + 4 HF. It doesn't depend on the face.", "r²SCAN+rVV10": 2.96, "HSE06-D3(BJ)": 2.74, "rev-vdW-DF2": 2.52, "RPBE": 1.89, "ωB97M-V": 2.9}, {"member": "LaF₃(0001)", "note": "[La's share of the crystal] + 3 CH₃COOH → La(CH₃COO)₃ + 3 HF. It doesn't depend on the face.", "r²SCAN+rVV10": 4.29, "HSE06-D3(BJ)": 4.04, "rev-vdW-DF2": 3.8, "RPBE": 2.61, "ωB97M-V": 4.34}, {"member": "LiF(100)", "note": "[Li's share of the crystal] + CH₃COOH → Li(CH₃COO) + HF. It doesn't depend on the face.", "r²SCAN+rVV10": 2.63, "HSE06-D3(BJ)": 2.71, "rev-vdW-DF2": 2.41, "RPBE": 2.03, "ωB97M-V": 2.56}, {"member": "MgF₂(110)", "note": "[Mg's share of the crystal] + 2 CH₃COOH → Mg(CH₃COO)₂ + 2 HF. It doesn't depend on the face.", "r²SCAN+rVV10": 3.44, "HSE06-D3(BJ)": 3.29, "rev-vdW-DF2": 3.05, "RPBE": 2.4, "ωB97M-V": 3.29}, {"member": "ScF₃(100) at its fivefold site", "note": "[Sc's share of the crystal] + 3 CH₃COOH → Sc(CH₃COO)₃ + 3 HF. It doesn't depend on the face. Its own record lists a doubt.", "r²SCAN+rVV10": 3.17, "HSE06-D3(BJ)": 3.12, "rev-vdW-DF2": 2.91, "RPBE": 2.55, "ωB97M-V": 3.17}, {"member": "SnF₄(001)", "note": "[Sn's share of the crystal] + 4 CH₃COOH → Sn(CH₃COO)₄ + 4 HF. It doesn't depend on the face.", "r²SCAN+rVV10": 1.42, "HSE06-D3(BJ)": 1.26, "rev-vdW-DF2": 0.94, "RPBE": 0.59, "ωB97M-V": 1.37}, {"member": "SrF₂(111)", "note": "[Sr's share of the crystal] + 2 CH₃COOH → Sr(CH₃COO)₂ + 2 HF. It doesn't depend on the face.", "r²SCAN+rVV10": 3.89, "HSE06-D3(BJ)": 3.8, "rev-vdW-DF2": 3.59, "RPBE": 2.84, "ωB97M-V": 3.82}, {"member": "ZnF₂(110)", "note": "[Zn's share of the crystal] + 2 CH₃COOH → Zn(CH₃COO)₂ + 2 HF. It doesn't depend on the face.", "r²SCAN+rVV10": 2.29, "HSE06-D3(BJ)": 2.02, "rev-vdW-DF2": 1.79, "RPBE": 1.08, "ωB97M-V": 2.17}, {"member": "α-AlF₃(01-12) at its fivefold site", "note": "[Al's share of the crystal] + 3 CH₃COOH → Al(CH₃COO)₃ + 3 HF. It doesn't depend on the face.", "r²SCAN+rVV10": 2.99, "HSE06-D3(BJ)": 2.73, "rev-vdW-DF2": 2.6, "RPBE": 1.98, "ωB97M-V": 2.83}, {"member": "α-AlF₃(01-12) at its sixfold site", "note": "[Al's share of the crystal] + 3 CH₃COOH → Al(CH₃COO)₃ + 3 HF. It doesn't depend on the face.", "r²SCAN+rVV10": 2.99, "HSE06-D3(BJ)": 2.73, "rev-vdW-DF2": 2.6, "RPBE": 1.98, "ωB97M-V": 2.83}, {"member": "α-AlF₃(01-12) with one added AlF₃ unit", "note": "[Al's share of the crystal] + 3 CH₃COOH → Al(CH₃COO)₃ + 3 HF. It doesn't depend on the face. Its own record lists a doubt.", "r²SCAN+rVV10": 2.99, "HSE06-D3(BJ)": 2.73, "rev-vdW-DF2": 2.6, "RPBE": 1.98, "ωB97M-V": 2.83}, {"member": "β-ZrF₄(100)", "note": "[Zr's share of the crystal] + 4 CH₃COOH → Zr(CH₃COO)₄ + 4 HF. It doesn't depend on the face.", "r²SCAN+rVV10": 2.97, "HSE06-D3(BJ)": 2.79, "rev-vdW-DF2": 2.55, "RPBE": 1.91, "ωB97M-V": 2.95}, {"member": "β-ZrF₄(100) with one added ZrF₄ unit", "note": "[Zr's share of the crystal] + 4 CH₃COOH → Zr(CH₃COO)₄ + 4 HF. It doesn't depend on the face. Its own record lists a doubt.", "r²SCAN+rVV10": 2.97, "HSE06-D3(BJ)": 2.79, "rev-vdW-DF2": 2.55, "RPBE": 1.91, "ωB97M-V": 2.95}], "agreement": {"margin": 0.03, "all methods but RPBE": {"on_each_member's_sign": {"agree": 13, "disagree": 0}, "on_each_pair's_order": {"agree": 59, "disagree": 9, "too_close_to_tell": 10}}, "all methods": {"on_each_member's_sign": {"agree": 13, "disagree": 0}, "on_each_pair's_order": {"agree": 55, "disagree": 17, "too_close_to_tell": 6}}, "HSE06-D3(BJ) against r²SCAN+rVV10": {"on_each_member's_sign": {"agree": 13, "disagree": 0}, "on_each_pair's_order": {"agree": 59, "disagree": 0, "too_close_to_tell": 19}, "mean_difference": -0.173, "mean_absolute_difference_as_percent_of_the_mean_size": 6.2, "mean_absolute_difference_in_changes_between_members_as_percent_of_their_mean_size": 15.0}, "rev-vdW-DF2 against r²SCAN+rVV10": {"on_each_member's_sign": {"agree": 13, "disagree": 0}, "on_each_pair's_order": {"agree": 63, "disagree": 0, "too_close_to_tell": 15}, "mean_difference": -0.392, "mean_absolute_difference_as_percent_of_the_mean_size": 13.1, "mean_absolute_difference_in_changes_between_members_as_percent_of_their_mean_size": 13.0}, "ωB97M-V against r²SCAN+rVV10": {"on_each_member's_sign": {"agree": 13, "disagree": 0}, "on_each_pair's_order": {"agree": 63, "disagree": 0, "too_close_to_tell": 15}, "mean_difference": -0.0762, "mean_absolute_difference_as_percent_of_the_mean_size": 2.8, "mean_absolute_difference_in_changes_between_members_as_percent_of_their_mean_size": 10.8}, "RPBE against r²SCAN+rVV10": {"on_each_member's_sign": {"agree": 13, "disagree": 0}, "on_each_pair's_order": {"agree": 55, "disagree": 8, "too_close_to_tell": 15}, "mean_difference": -1.02, "mean_absolute_difference_as_percent_of_the_mean_size": 34.0, "mean_absolute_difference_in_changes_between_members_as_percent_of_their_mean_size": 36.6}}}]}